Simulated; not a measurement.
{"title": "Diffusion of Rh through Pd₂Si, as an interstitial", "series": ["Guests in Pd₂Si, between the sites", "Rh in silicides, between the sites"], "method": "Plane-wave PAW DFT in our DFT code, in a neutral periodic cell of the ideal crystal, of fixed size, at 0 K, with no zero-point energy or spin–orbit coupling. The learned potential PET-OMat-S 1.0 proposed starting structures, and gives none of the values. r²SCAN relaxed them with quicker settings: a 2×2×2 k-mesh, a smearing of 0.2 eV, coarser grids, larger cores for a host's late metals, and plane waves that fade out around 390 eV. r²SCAN's energies are single points at those structures, on a 6×6×5 mesh (interpolated from a coarser one) with that cutoff at 450 eV and a search for lower electronic and magnetic states, and are extrapolated from a smearing of 0.1 eV to none. PBEsol, RPBE and optB86b-vdW gave single points on the coarse mesh, with spin only where r²SCAN has moments and with those structures stretched to each one's own lattice, and take r²SCAN's correction for the mesh. As a second code, VASP repeated r²SCAN's single points on the coarse mesh, at 600 eV and with its own PAW datasets, and takes the same correction. It's left out where its run seems to have lost the guest's moment, or didn't converge.", "search": "The potential found 16 forms and tried 80 paths between them. r²SCAN then made 17 relaxations, screened the saddles that could matter by single points, and made 17 climbing-image elastic bands, from bent starts. No saddle's vibrations were calculated. The search lets the guest push out a host atom that stays near, but adds no other defect to the ideal crystal. This is diffusion through the perfect lattice, while in a real film grain boundaries are often much faster.", "definitions": "The migration barrier is the highest saddle of the lowest path found on which the guest can travel without end, over the defect's lowest form. The highest saddle over the guest's own element is the solution energy plus the barrier. The guest comes from face-centred cubic Rh. A relaxation volume is by how much the defect would swell the crystal at a fixed shape (which the bulk modulus also assumes), and directions are on the conventional cell's three axes.", "known_errors": "Interstitials' barriers in compounds haven't been checked against measurements. In tests, a final mesh 1.6 times as dense moved 9 barriers by 0.01 eV on average (0.4% of their size, and 0.03 eV at most), and 21 vacancies' formation energies by 0.03 eV on average (1.4% of their size, and 0.13 eV at most). Cells of twice the size moved 14 barriers by 0.09 eV on average (3.0% of their size, and 0.39 eV at most), and 12 vacancies' formation energies by 0.07 eV on average (2.3% of their size, and 0.29 eV at most). VASP in our DFT code's place moved 7 barriers by 0.01 eV on average (0.3% of their size, and 0.02 eV at most), and 4 vacancies' formation energies by 0.01 eV on average (0.3% of their size, and 0.02 eV at most). The search can miss a lower path or form. Of 53 routes that a test searched again, twice as hard and with other potentials, 4 ended with a saddle or a resting form over 0.1 eV lower, and 2 with one that much higher, by up to 23% of the barrier. ", "doubts": ["Some of these results are doubtful; see the notes after them."], "host": {"name": "Pd₂Si", "structure": "Fe₂P type", "space_group": "P-62m (189)", "r²SCAN lattice constants, Å": [6.468, 6.468, 3.505], "r²SCAN bulk modulus, GPa": 194, "supercell": "108 sites, at least 11.2 Å from their images", "formation energy, eV per atom": {"r²SCAN": -0.69, "PBEsol": -0.76, "RPBE": -0.66, "optB86b-vdW": -0.67, "r²SCAN in VASP": -0.69}, "r²SCAN mean Bader charges, e": {"Pd": -0.38, "Si": 0.77}, "r²SCAN chemical potentials, in eV from the pure elements'": {"Pd-rich": {"Pd": 0.0, "Si": -2.08}, "Si-rich": {"Pd": -1.04, "Si": 0.0}}}, "values": {"migration barrier, eV": {"r²SCAN": 2.1, "PBEsol": 2.2, "RPBE": 1.86, "optB86b-vdW": 2.03, "r²SCAN in VASP": 2.1}, "solution energy, eV": {"r²SCAN": 0.03, "PBEsol": 0.41, "RPBE": 0.05, "optB86b-vdW": 0.26, "r²SCAN in VASP": 0.03}, "highest saddle over the guest's own element, eV": {"r²SCAN": 2.13, "PBEsol": 2.61, "RPBE": 1.9, "optB86b-vdW": 2.29, "r²SCAN in VASP": 2.13}, "directions": "That barrier is for travel in all three dimensions.", "with the guest never resting on a host atom's site": {"lowest such form over the lowest of all, eV": {"r²SCAN": 0.25, "PBEsol": 0.22, "RPBE": 0.21, "optB86b-vdW": 0.22, "r²SCAN in VASP": 0.25}, "migration barrier from that form, eV": {"r²SCAN": 2.81, "PBEsol": 2.81, "RPBE": 2.56, "optB86b-vdW": 2.69, "r²SCAN in VASP": 2.81}}, "agreement": "r²SCAN, PBEsol, RPBE and optB86b-vdW put the migration barrier from 1.86 to 2.20 eV, a spread of 16% of r²SCAN's value."}, "rates": {"about": "Each is log₁₀ of a rate in s⁻¹, as ν exp(−E/kT) with that functional's energy. ν is 2.2 THz, the frequency in a sine-shaped well of the limiting hop's r²SCAN height, length and mass. That leaves out the entropy and the number of equivalent hops, which can add two or more decades, and an error of 0.1 eV is 0.75 decades at 400 °C.", "one interstitial's passages over the highest saddle": {"100 °C": {"r²SCAN": -16.1, "PBEsol": -17.4, "RPBE": -12.7, "optB86b-vdW": -15.1}, "400 °C": {"r²SCAN": -3.4, "PBEsol": -4.1, "RPBE": -1.6, "optB86b-vdW": -2.9}, "800 °C": {"r²SCAN": 2.5, "PBEsol": 2.0, "RPBE": 3.6, "optB86b-vdW": 2.8}}}, "the lowest form, in r²SCAN": {"form": "The guest is on a site of Pd, 0.09 Å from its centre. Empty or shared site: Pd (2.9 Å from the guest). An atom of Pd (2.9 Å from the guest) lies off the sites, 2.36 Å from an atom of Si. An atom of Pd (3.0 Å from the guest) lies off the sites, 2.39 Å from an atom of Si.", "guest's nearest atoms' distances, Å": {"Si": [2.35, 2.39, 2.39, 2.42], "Pd": [2.87, 2.89, 2.89, 2.92, 2.93, 2.97, 2.98, 3.01]}, "guest's Bader charge, e": -0.68, "guest's Bader volume, Å³": 16.5, "guest's moment, μB": 0.0, "relaxation volume, Å³": 16.9, "atoms around the guest (x y z from it, Å)": "Si 2.26 -0.39 -0.53; Si -0.95 1.42 -1.67; Si -0.94 -2.20 -0.13; Si -0.77 1.46 1.78; Pd 0.98 -2.03 -1.78; Pd 1.63 1.61 -1.76; Pd -2.11 -0.75 1.83; Pd 0.41 -2.25 1.82; Pd -2.29 -0.71 -1.68; Pd 2.27 -0.42 1.86; Pd -0.11 2.98 -0.05; Pd -2.62 1.46 0.14; Pd 1.69 2.13 1.80; Pd -0.05 -0.04 -3.42"}, "the highest saddle, in r²SCAN": {"on a hop in which": "the guest moves 3.02 Å, an atom of Pd moves 2.69 Å and an atom of Pd moves 2.03 Å", "guest's nearest atoms' distances, Å": {"Si": [2.31, 2.31], "Pd": [2.55, 2.72, 2.77, 2.78, 2.82, 2.82, 2.84]}, "guest's Bader charge, e": -0.61, "guest's Bader volume, Å³": 16.8, "guest's moment, μB": 0.0, "relaxation volume, Å³": 26.5, "atoms around the guest (x y z from it, Å)": "Si -0.64 0.61 -2.13; Si -0.61 0.60 2.14; Pd 1.05 -2.21 0.72; Pd 1.69 1.16 -1.78; Pd -1.36 -1.67 -1.74; Pd 1.70 1.14 1.87; Pd 0.13 2.81 0.00; Pd -1.41 -1.64 1.81; Pd -2.83 0.17 -0.01; Si 2.53 -1.20 -1.69; Si -0.87 -3.28 0.00; Pd 3.49 0.18 0.03"}, "path": {"about": "Energies here are r²SCAN's with the quicker settings, over form A, which is the lowest with the final ones. These hops can be repeated without end, and each round advances the guest by 3.23 Å along [1 1 0] on average.", "forms": {"A": {"energy, eV": 0.0, "form": "The guest is on a site of Pd, 0.09 Å from its centre. Empty or shared site: Pd (2.9 Å from the guest). An atom of Pd (2.9 Å from the guest) lies off the sites, 2.36 Å from an atom of Si. An atom of Pd (3.0 Å from the guest) lies off the sites, 2.39 Å from an atom of Si."}, "B": {"energy, eV": 0.0, "form": "The guest is on a site of Pd, 0.12 Å from its centre. An atom of Pd (4.5 Å from the guest) lies off the sites, 2.4 Å from an atom of Si."}, "C": {"energy, eV": 0.75, "form": "The guest lies off the sites, 1.75 Å from the nearest."}}, "hops": [{"from": "A", "to": "B", "in which": "an atom of Pd moves 1.33 Å and an atom of Pd moves 1.32 Å", "top, eV": 0.16}, {"from": "B", "to": "C", "in which": "the guest moves 3.02 Å, an atom of Pd moves 2.69 Å and an atom of Pd moves 2.03 Å", "top, eV": 2.21}, {"from": "C", "to": "B", "in which": "the guest moves 3.02 Å, an atom of Pd moves 2.69 Å and an atom of Pd moves 2.03 Å", "top, eV": 2.21}, {"from": "B", "to": "A", "in which": "an atom of Pd moves 1.33 Å and an atom of Pd moves 1.32 Å", "top, eV": 0.16}, {"from": "A", "to": "A", "in which": "an atom of Pd moves 1.29 Å and an atom of Pd moves 1.29 Å", "top, eV": 0.18}]}, "notes_on_the_results": {"doubts": ["With the highest saddle the whole cell distorts (its far half by 0.23 Å), so that energy may depend much on the cell's size."]}, "run_times": ["r²SCAN relaxation of the perfect supercell, in our DFT code (108 atoms): 83 s on 16 vCPUs (AMD EPYC).", "r²SCAN single points at the full cutoff, on the fine mesh with a search for lower electronic states, and on the coarse mesh, in our DFT code, 6 runs (108 to 109 atoms): 28 to 45 s each on one H100.", "single points in PBEsol, RPBE, optB86b-vdW, in our DFT code, 2 runs (108 to 109 atoms): 11 to 27 s each on one H100.", "relaxations of a reference crystal or molecule in each functional, in our DFT code, 8 runs (1 to 9 atoms): 6 to 83 s each on 8 vCPUs (AMD EPYC, Intel Xeon).", "a search for forms and paths with the learned potential PET-OMat-S 1.0, which only proposes structures, 2 runs (109 atoms): 1,295 to 2,162 s each on 8 vCPUs (AMD EPYC, Intel Xeon).", "a stretch of the search for the lowest path, which is many r²SCAN relaxations and elastic bands, in our DFT code (109 atoms): 482 s on one H100."]}